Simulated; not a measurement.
{"formula": "KPbCo2Br8", "space_group": "R-3", "property": "magnetic ordering temperature, exchange couplings and magnons", "method": {"name": "r²SCAN linear response, with a classical Monte Carlo", "program": "The DFT code and UppASD 6.0.2"}, "notes": ["These values belong to the calculated collinear order, which may well not be the real one, and another order would have others.", "The spins are turned slightly, with all the electrons free to relax, and the energy is mapped on E = −Σ J e·e over pairs of unit vectors, so a positive J favours parallel spins.", "The response leaves out the U with which the crystal was relaxed.", "The model leaves out anisotropy, which can hold a collinear order against a small gain.", "The Curie–Weiss temperature is much rougher than an ordering temperature, and can have the wrong sign where couplings compete.", "A coupling's neighbours are the number of such pairs that an atom of its first site has, on average.", "An element's sites are numbered as they come in the structure.", "The values leave out spin–orbit coupling.", "The remaining notes are on the crystal's structure and ground state.", "r²SCAN+U+rVV10 can choose the wrong magnetic order, or give one to a crystal that really has none."], "caution": "Some of these results are doubtful; see the notes after them.", "values": {"neel_temperature_K": null, "mean_field_temperature_K": null, "curie_weiss_temperature_K": 58, "model_keeps_the_order": false, "magnon_bandwidth_meV": null, "mean_spins_with_what_they_induce_μB": {"Co": 3.5}, "chief_couplings": [{"pair": "Co–Co", "distance_Å": 6.04, "neighbours": 3, "spins": "67% opposed", "J_meV": {"from": 1.87, "to": 2.6}}, {"pair": "Co–Co", "distance_Å": 6.24, "neighbours": 2, "spins": "half opposed", "J_meV": 2.69}, {"pair": "Co–Co", "distance_Å": 6.24, "neighbours": 1, "spins": "opposed", "J_meV": 1.76}, {"pair": "Co–Co", "distance_Å": 6.76, "neighbours": 2, "spins": "parallel", "J_meV": -0.15}, {"pair": "Co–Co", "distance_Å": 6.76, "neighbours": 4, "spins": "opposed", "J_meV": 0.13}, {"pair": "Co–Co", "distance_Å": 9.06, "neighbours": 1, "spins": "parallel", "J_meV": -0.17}, {"pair": "Co–Co", "distance_Å": 9.06, "neighbours": 1, "spins": "parallel", "J_meV": -0.05}, {"pair": "Co–Co", "distance_Å": 9.06, "neighbours": 1, "spins": "parallel", "J_meV": 0.03}, {"pair": "Co–Co", "distance_Å": 9.2, "neighbours": 1, "spins": "parallel", "J_meV": 1.19}, {"pair": "Co–Co", "distance_Å": 9.2, "neighbours": 2, "spins": "parallel", "J_meV": 0.87}, {"pair": "Co–Co", "distance_Å": 11.41, "neighbours": 6, "spins": "67% opposed", "J_meV": {"from": -0.51, "to": -0.11}}, {"pair": "Co–Co", "distance_Å": 11.7, "neighbours": 6, "spins": "67% opposed", "J_meV": -0.14}]}, "structure": {"cell": {"a": 6.757, "c": 28.452}, "sites": [["K", "3a", 0, 0, 0], ["Pb", "3b", 0, 0, 0.5], ["Co", "6c", 0, 0, 0.2523], ["Br", "6c", 0, 0, 0.3348], ["Br", "18f", 0.0199, 0.3654, 0.559]], "relaxed_in": "r²SCAN+U+rVV10 (U = 2.3 eV on Co)", "starting_structure": "a calculated one from the Alexandria database"}, "ground_state": {"method": "r²SCAN+U+rVV10", "program": "dft", "energy_above_hull_meV_per_atom": 110, "magnetic_order": "antiferromagnetic", "kind_of_order_is_decided_in_this_method": false}, "notes_on_the_results": {"notes": ["An oxide or a halide without a gap is often a false metal, whose couplings can be far from the real crystal's.", "In this calculation it is a metal. The moments on Br1 (0.22 μB) and Br2 (0.14 μB) count as induced, and not as spins. Induced moments are by Hirshfeld's partitioning.", "All of one atom's couplings add up to: Co −0.36 meV. In such a sum each counts as positive where it favours this order. The model fades them out between 12 and 24 Å, and each sum is of the faded ones, though the chief couplings are given whole. Couplings that aren't listed change these sums markedly. Pairs that the crystal's symmetry relates have different couplings in this order, which no Heisenberg model on a rigid lattice would give. One cause may be that the order strains the cell, so that the pairs' lengths differ from those listed by up to 0.05 Å. The couplings are therefore averaged, and then add up to: Co −0.92 meV. In the model, parallel spins lie 8.0 meV per spin below this order, with the structure held.", "Cooled in UppASD, the model ends in another collinear order, 8.0 meV per spin below this order. In that state the Co–Co pairs at 6.04 Å that are opposed in this order have a mean cosine of +1.00, and the Co–Co pairs at 6.24 Å that are opposed in this order have a mean cosine of +1.00. That is for the averaged couplings. With those that were calculated, a small turn lowers this order's energy markedly, so a canted state or another order may lie lower.", "In a classical Monte Carlo (UppASD) the cooled state orders at 41 K, against 58 K in mean field. Since that state isn't the collinear order that was calculated, neither of its temperatures is given as a value. Couplings from small turns may not hold so far from the calculated order, so they suggest only that turning some spins would lower it.", "The response is on a k-mesh of 128 points, with a smearing of 0.1 eV.", "A metal's distant couplings converge slowly. In our test on 142 metals of up to 16 atoms, by the force theorem, a k-mesh 1.5 times as fine, with the couplings faded out by 36 Å, changed the mean-field temperature by a median 1%. It changed those stiffnesses and magnon speeds that we would give as values by a median 3%, and one in ten by over 14%, and it reversed the order's stability against small turns in 9 of the metals.", "The remaining notes are on the crystal's structure and ground state.", "The magnetic order is undecided, since the lowest states are too close to rank with confidence.", "In its magnetic order, a distortion strains the crystal by up to 0.3% and shifts atoms by up to 0.02 Å, which is averaged out in the structure that is given.", "The ground state's Fermi level lies about 0.1 eV below a gap of about 2.6 eV, with 2 holes between them for every 24 atoms.", "The crystal comes out as a metal with its U, which suits insulators: a U favours moments, and an order of charges or orbitals that would open a gap can be missed."]}, "run_times": {"this_property": ["r²SCAN single point (24 atoms, 24 k-points, spin-polarised, light settings): 58 s on 16 vCPUs (Intel Xeon).", "r²SCAN single point with exchange couplings (24 atoms, 128 k-points, spin-polarised): 4.0 min on 60 vCPUs (Intel Xeon).", "UppASD, classical Heisenberg Monte Carlo temperature scan with the model's ground state (4 spins and 622 couplings per cell, supercells of some thousands of spins): 3.2 min on 2 vCPUs (AMD EPYC).", "Together these used 4.4 vCPU-hours."]}}